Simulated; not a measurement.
{"formula": "KCaCl3", "space_group": "Pm-3m", "property": "spin–orbit splittings at the band edges", "method": {"name": "r²SCAN with spin–orbit coupling", "program": "our DFT code", "known_error": "In our tests on 11 semiconductors with no atom heavier than tellurium, r²SCAN's split-off energies were typically 5% under the measured ones (in Carrier and Wei, arXiv:cond-mat/0403409), while its gaps are usually too narrow, and its spin splittings have had only one test against measurement (Sakano et al., arXiv:1205.3005)."}, "notes": ["The bands, and so the gap, were made self-consistent with spin–orbit coupling, with no atom moved.", "The crystal has an inversion, which with time reversal keeps every level twofold, so no band's spins are split.", "The remaining notes are on the crystal's structure and ground state.", "The gap of a halide in r²SCAN+rVV10 is typically 25 to 35% too narrow, by our tests."], "values": {"r²SCAN_gap_without_the_coupling_eV": 5.56, "r²SCAN_gap_with_the_coupling_eV": 5.54, "valence_top_at": "R", "conduction_bottom_at": "Γ", "valence_split_off_energy_eV": 0.064, "valence_spin_splitting_meV": 0, "valence_spin_splitting_coefficient_α_eV_Å": 0, "conduction_spin_splitting_meV": 0, "conduction_spin_splitting_coefficient_α_eV_Å": 0}, "structure": {"cell": {"a": 5.315}, "sites": [["K", "1a", 0, 0, 0], ["Ca", "1b", 0.5, 0.5, 0.5], ["Cl", "3c", 0, 0.5, 0.5]], "relaxed_in": "r²SCAN+rVV10", "starting_structure": "a calculated one from the Materials Cloud three-dimensional crystals database, as copied in the data set Massive Atomic Diversity"}, "ground_state": {"method": "r²SCAN+rVV10", "program": "our DFT code", "energy_above_hull_meV_per_atom": 67, "magnetic_order": "none"}, "repeats": [{"of": "a study of the band edges with spin–orbit coupling", "report": ["VASP calculated the crystal again in r²SCAN with spin–orbit coupling, self-consistently and with no atom moved. VASP's levels were taken at the k-points of our DFT code's edges. The bands without the coupling are our DFT code's.", "Band gap with the coupling: 5.54 eV, indirect, from R to Γ.", "Without the coupling, the valence edge at R is a threefold level. With it, the edge there is fourfold, counting spins, and a twofold level lies 64 meV lower, which is the split-off energy.", "Without the coupling, the conduction edge isn't a threefold level that lies clear of the other bands, so it gets no split-off energy.", "The crystal has an inversion, which with time reversal keeps every level twofold, so no band's spins are split."]}], "notes_on_the_results": {"notes": ["Without the coupling, the valence edge at R is a threefold level. With it, the edge there is fourfold, counting spins, and a twofold level lies 64 meV lower, which is the split-off energy.", "Without the coupling, the conduction edge isn't a threefold level that lies clear of the other bands, so it gets no split-off energy.", "The remaining notes are on the crystal's structure and ground state.", "The crystal lies 67 meV per atom above another structure of this formula, one built by analogy with a form of KCaBr₃, in space group Cmcm."]}, "run_times": {"this_property": ["Our DFT code, r²SCAN single point, 2 runs (5 atoms): 6 s (54 k-points) and 7 s (256 k-points) on 4 vCPUs (AMD EPYC).", "Our DFT code, r²SCAN single point with band energies, 2 runs (5 atoms, 54 k-points): 7 s (bands at 10 k-points) and 8 s (bands at 36 k-points) on 4 vCPUs (AMD EPYC).", "Our DFT code, r²SCAN+SOC single point with band energies (5 atoms, 54 k-points, with a search for the band edges over many further k-points): 5 s on 16 vCPUs (AMD EPYC).", "Together these used 3.2 vCPU-minutes."]}}